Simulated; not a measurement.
{"formula": "Pb3O2(SO4)", "space_group": "Cmcm", "property": "relaxed structure and formation energy", "method": {"name": "r²SCAN+rVV10", "program": "dft", "known_error": "On layered crystals in our tests, it missed measured formation enthalpies by 0.08 eV per atom and volumes by 1.9% on average. Its competing phases and elements may have used any of our builds. Put on one zero, their energies agreed within 0.13 meV per atom in nine of ten, but about one magnetic run in fifty ended in another state."}, "notes": ["The values with spin–orbit coupling rest on a further run, with no atom moved. All the others leave it out. In our tests on four compounds of Pb, formation energies lay 0.12 eV per atom below measured enthalpies on average without the coupling, and 0.03 below with it.", "The hull is built from a list of measured and predicted phases of these elements, in the same method. Most of those were relaxed by a learned potential and then loosely by DFT, which in a few left the potential's cell as it was.", "Without spin–orbit coupling, which lowers free atoms of Tl, Pb, Bi and Po, the cohesive energy is too high.", "A label such as Pb1 counts that element's sites, in the structure's order.", "The formation energy is relative to fcc Pb, orthorhombic S₈ and O₂ molecules.", "The gap in r²SCAN+rVV10 is typically 20 to 30% too narrow, by our tests.", "With spin–orbit coupling a gap in r²SCAN+rVV10 is usually too narrow, so it needn't be nearer the real one than the gap without."], "structure": {"cell": {"a": 10.247, "b": 11.634, "c": 5.872}, "sites": [["Pb", "4c", 0, 0.1067, 0.25], ["Pb", "8g", 0.2439, 0.3949, 0.25], ["S", "4c", 0, 0.6363, 0.25], ["O", "8e", 0.1418, 0, 0], ["O", "8f", 0, 0.2922, 0.5434], ["O", "8g", 0.1197, 0.5635, 0.25]], "relaxed_in": "r²SCAN+rVV10", "before_relaxation": {"source": "a calculated one from the Materials Project", "space_group": "Cmcm", "cell": {"a": 10.39, "b": 12.374, "c": 6.032}, "sites": [["Pb", "4c", 0, 0.1009, 0.25], ["Pb", "8g", 0.2326, 0.4104, 0.25], ["S", "4c", 0, 0.6514, 0.25], ["O", "8e", 0.1434, 0, 0], ["O", "8f", 0, 0.2815, 0.5469], ["O", "8g", 0.1189, 0.5811, 0.25]]}}, "values": {"formation_energy_eV_per_atom": -1.461, "energy_above_hull_meV_per_atom": 49, "cohesive_energy_eV_per_atom": 4.41, "band_gap_eV": 3.08, "gap_is_direct": false, "least_direct_gap_eV": 3.13, "density_g_per_cm3": 7.11, "volume_Å3_per_atom": 17.5, "magnetic_order": "none", "formation_energy_with_spin_orbit_eV_per_atom": -1.378, "band_gap_with_spin_orbit_eV": 2.93, "least_direct_gap_with_spin_orbit_eV": 2.97, "dimensions_of_bonding": 3, "is_polar": false, "nearest_neighbours_Å": {"S–O": 1.47, "Pb–O": 2.24}, "neighbours": {"Pb1": "6 O (4 at 2.41 and 2 at 2.76 Å)", "Pb2": "3 O (2 at 2.24 and 1 at 2.34 Å) [PbO₃ trigonal pyramid]", "S": "4 O (2 at 1.47 and 2 at 1.49 Å)", "O1": "4 Pb (2 at 2.24 and 2 at 2.41 Å)", "O2": "1 S at 1.47 Å and 1 Pb at 2.76 Å (S–O–Pb 163°)", "O3": "1 S at 1.49 Å and 1 Pb at 2.34 Å (S–O–Pb 158°)"}, "shortest_distances_of_other_pairs_Å": {"Pb–Pb": 3.6}, "lowest_mixture_of_other_formulas": [{"formula": "Pb2O(SO4)", "space_group": "C2/m", "share_of_atoms": 0.533, "formation_energy_eV_per_atom": -1.566, "structure_is_from": "the Materials Project"}, {"formula": "Pb5O4(SO4)", "space_group": "P2_1/c", "share_of_atoms": 0.467, "formation_energy_eV_per_atom": -1.444, "structure_is_from": "the Materials Project"}], "energy_above_that_mixture_meV_per_atom": 49}, "measured": ["Measured on Pb3SO6 (β, monoclinic, P21/m): density 7.6 g/cm³.", "Measured on Pb3O2(SO4) (α, P21/m): density 7.7 g/cm³ (measured density).", "Measured on Pb3SO6 (β, monoclinic, P21/m): density 7.63 g/cm³ (calculated from X-ray cell).", "Measured on Pb3O2(SO4) (P21/m): formation enthalpy -1373.1 kJ/mol (298 K).", "Measured on PbSO4(PbO)2 (phase not stated): formation enthalpy -344 kcal/mol, or -1.49 eV/atom (298 K).", "Measured on PbSO4(PbO)2 (phase not stated): formation enthalpy -344 kcal/mol (298 K).", "Measured on Pb3SO6 (P21/m): volume 16.23 Å³/atom (diffraction)."], "notes_on_the_results": {"notes": ["DFT reaches this structure both by itself and after a learned potential has taken the relaxation's first steps. No distortion of lower symmetry was looked for, except any that an order of spins or orbitals brings, so the crystal may be unstable against one.", "Through its 6 O, Pb1 shares edges with 4 Pb, and corners with 4 Pb (Pb–O–Pb 116°) and 2 S. Through its 3 O, Pb2 shares an edge with 1 Pb, and corners with 4 Pb (Pb–O–Pb 116 to 117°) and 1 S. Through its 4 O, S shares corners with 4 Pb.", "Another structure of this formula, a measured one (COD 8103588) in space group P2_1/m, lies 44 meV per atom below the crystal. That structure has a formation energy of −1.505 eV per atom and 16.0 Å³ per atom, and is listed with 20 atoms in its primitive cell. On its own mesh of k-points, that structure's gap is 3.2 eV in r²SCAN+rVV10.", "No moments survive from a start with parallel spins.", "The band gap is indirect, from a point near k = (0, 0, 0.33) to the zone-boundary point k = (0, 1, 0). The least direct gap lies at the zone-boundary point k = (0, 1, 0). Here k is in the reciprocal axes of the conventional cell."]}, "run_times": {"relaxation_and_ground_state": ["r²SCAN+rVV10 single point, 3 runs (20 atoms): from 10 s (16 k-points) to 20 s (32 k-points, spin-polarised) on 4 vCPUs (AMD EPYC), summing to 48 s.", "r²SCAN+rVV10 relaxation, 3 runs (20 atoms): from 10 s (120 k-points, 2 steps) to 15 s (32 k-points, 9 steps) on 16 vCPUs (AMD EPYC), summing to 38 s.", "r²SCAN+rVV10 relaxation (20 atoms, 16 k-points, 4 steps): 19 s on 4 vCPUs (AMD EPYC).", "r²SCAN+rVV10 single point with band energies (20 atoms, 32 k-points, bands at 46 k-points): 9 s on 16 vCPUs (AMD EPYC).", "r²SCAN+rVV10 single point with band energies (20 atoms, 32 k-points, bands at 12 k-points): 15 s on 4 vCPUs (AMD EPYC).", "r²SCAN+rVV10+SOC single point with band energies, 2 runs (20 atoms, 16 k-points): 16 s (bands at 13 k-points) and 22 s (with a search for the band edges over many further k-points) on 16 vCPUs (AMD EPYC).", "Together these used 28 vCPU-minutes."]}}